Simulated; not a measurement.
{"formula": "CuAlCr4Te8", "space_group": "F-43m", "property": "magnetic ordering temperature, exchange couplings and magnons", "method": {"name": "r²SCAN+rVV10 fit to collinear orders' energies, with a classical Monte Carlo", "program": "The DFT code and UppASD 6.0.2", "known_error": "On insulators in our tests, it came within a quarter of the measured ordering temperature for 8 of 17, and was mostly too high."}, "notes": ["These values belong to the calculated collinear order, which may well not be the real one, and another order would have others.", "The couplings are from the energies of collinear orders, with the relaxed crystal held. 9 runs were made, in cells of up to 28 atoms. The k-meshes have 32 to 64 points.", "The Curie–Weiss temperature is much rougher than an ordering temperature, and can have the wrong sign where couplings compete.", "With the same couplings, quantum spins S would have mean-field and Curie–Weiss temperatures (S + 1)/S times as large as these classical ones.", "For Cr, Mn, Fe and Ni, r²SCAN's couplings are about 1.2 to 2.2 times too strong (judging by Alaei et al., arXiv:2504.15764). Classical spins order too low, which partly hides that in the temperature.", "The values leave out spin–orbit coupling.", "The remaining notes are on the crystal's structure and ground state.", "The ground state's band edges weren't searched for again with spin–orbit coupling, so its gap with that may be too wide. The ground state's two gaps alone don't show whether spin–orbit coupling has inverted the bands.", "Without a U, the gap in r²SCAN+rVV10 of a compound with moments on an open d shell can be several times too narrow.", "With spin–orbit coupling a gap in r²SCAN+rVV10 is usually too narrow, unless the bands are inverted, so it needn't be nearer the real one than the gap without.", "r²SCAN+rVV10 can choose the wrong magnetic order, or give one to a crystal that really has none."], "caution": "Some of these results are doubtful; see the notes after them.", "structure": {"cell": {"a": 11.305}, "sites": [["Cu", "4a", 0, 0, 0], ["Al", "4c", 0.25, 0.25, 0.25], ["Cr", "16e", 0.6285, 0.6285, 0.6285], ["Te", "16e", 0.384, 0.384, 0.384], ["Te", "16e", 0.8679, 0.8679, 0.8679]], "relaxed_in": "r²SCAN+rVV10", "starting_structure": "a calculated one, made by putting other elements into a structure from the Materials Project or the Crystallography Open Database and relaxing it with the learned potential PET-OMat"}, "values": {"neel_temperature_K": null}, "ground_state": {"method": "r²SCAN+rVV10", "program": "dft", "energy_above_hull_meV_per_atom": 0, "magnetic_order": "antiferromagnetic", "kind_of_order_is_decided_in_this_method": false}, "notes_on_the_results": {"notes": ["The fit is too poor for any of the figures below to be given as a value. Such a misfit comes from couplings of more than two spins, from orbitals that are filled differently in different orders, or from longer couplings than could be fitted.", "They are fitted to E = −Σ J e·e over pairs of unit vectors, so a positive J favours parallel spins. There are 3 couplings, out to 6.9 Å, which take in those of longer bonds. Of the couplings, 2 are too small to tell from none, and taken as none. The fit misses the energies by 7.4 meV per spin, where those energies span 62 meV per spin. The spins are Cr 3.0 μB, by the orders' net moments.", "The chief couplings in meV, each with the first atom's number of such neighbours: Cr–Cr +23.3 (3 at 3.89 Å).", "All of one atom's couplings add up to: Cr +70.0 meV.", "In the model this order is stable against every small turn, so no spiral, canting or other order lies lower.", "In a classical Monte Carlo (UppASD) it is disordered even at a twenty-fifth of the 271 K of mean field, so no ordering temperature or magnons are given. Its couplings of over a twentieth of the strongest join the spins only into small groups. The Curie–Weiss temperature is +271 K.", "The remaining notes are on the crystal's structure and ground state.", "The magnetic order is undecided, since the lowest states are too close to rank with confidence.", "The gap depends on the order: in r²SCAN+rVV10 and on the same k-points, another state, with a net moment of 12.0 μB per formula unit, has no gap."]}, "run_times": {"this_property": ["r²SCAN+rVV10 single point, 8 runs (spin-polarised): from 17 s (14 atoms, 4×4×4 k-mesh) to 55 s (28 atoms, 36 k-points) on 16 vCPUs (AMD EPYC), summing to 4.2 min.", "r²SCAN+rVV10 single point (14 atoms, 4×4×4 k-mesh, spin-polarised): 19 s on 4 vCPUs (AMD EPYC).", "UppASD, classical Heisenberg Monte Carlo temperature scan with the model's ground state and spin waves (8 spins and 12 couplings per cell, supercells of some thousands of spins): 6 s on 16 vCPUs (Intel Xeon).", "Together these used 69 vCPU-minutes."]}}